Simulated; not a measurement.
{"formula": "MgPt6Bi", "space_group": "P4/mmm", "property": "relaxed structure and formation energy", "method": {"name": "r²SCAN", "program": "dft", "known_error": "On alloys and other crystals with few anions or none in our tests, it missed measured formation enthalpies by 0.05 eV per atom and volumes by 1.5% on average. Its competing phases and elements may have used any of our builds. Put on one zero, their energies agreed within 0.13 meV per atom in nine of ten, but about one magnetic run in fifty ended in another state."}, "notes": ["A learned potential took the relaxation's first steps, and DFT finished it. No distortion of lower symmetry was looked for, except any that an order of spins or orbitals brings, so the crystal may be unstable against one.", "The values with spin–orbit coupling rest on a further run, with no atom moved. All the others leave it out. In our tests on four compounds of Pb, formation energies lay 0.12 eV per atom below measured enthalpies on average without the coupling, and 0.03 below with it.", "The hull is built from a list of measured and predicted phases of these elements, in the same method. Most of those were relaxed by a learned potential and then loosely by DFT, which in a few left the potential's cell as it was.", "In our tests the cohesive energies of 22 transition metals missed by 0.4 eV per atom on average, and a compound carries its elements' errors in proportion.", "Without spin–orbit coupling, which lowers free atoms of Tl, Pb, Bi and Po, the cohesive energy is too high.", "The states at the Fermi level are averaged over about 0.1 eV.", "A label such as Pt1 counts that element's sites, in the structure's order.", "The formation energy is relative to hcp Mg, fcc Pt and rhombohedral Bi.", "Our list of phases has no other structure of this formula, so none was compared."], "values": {"formation_energy_eV_per_atom": -0.356, "energy_above_hull_meV_per_atom": 43, "cohesive_energy_eV_per_atom": 5.12, "band_gap_eV": 0.0, "states_at_fermi_level_per_eV_per_atom": 0.52, "unenhanced_sommerfeld_coefficient_mJ_per_K2_per_mol_of_atoms": 1.22, "density_g_per_cm3": 17.84, "volume_Å3_per_atom": 16.33, "magnetic_order": "none", "formation_energy_with_spin_orbit_eV_per_atom": -0.287, "band_gap_with_spin_orbit_eV": 0.0, "states_at_fermi_level_with_spin_orbit_per_eV_per_atom": 0.46, "dimensions_of_bonding": 3, "is_polar": false, "nearest_neighbours_Å": {"Mg–Pt": 2.77, "Pt–Pt": 2.77, "Pt–Bi": 2.84}, "neighbours": {"Mg": "12 Pt (8 at 2.77 and 4 at 2.84 Å) [cuboctahedron]", "Pt1": "8 Pt at 2.77 Å and 4 Mg at 2.84 Å [cuboctahedron]", "Pt2": "4 Bi at 2.84 Å and 8 Pt at 2.94 Å [cuboctahedron]", "Pt3": "2 Mg at 2.77 Å, 8 Pt (2 at 2.77, 4 at 2.84 and 2 at 2.94 Å) and 2 Bi at 2.94 Å [cuboctahedron]", "Bi": "12 Pt (4 at 2.84 and 8 at 2.94 Å) [cuboctahedron]"}, "lowest_mixture_of_other_formulas": [{"formula": "MgPt7", "space_group": "Fm-3m", "share_of_atoms": 0.5, "formation_energy_eV_per_atom": -0.348, "structure_is_from": "the Materials Project"}, {"formula": "PtBi", "space_group": "P6_3/mmc", "share_of_atoms": 0.25, "formation_energy_eV_per_atom": -0.277, "structure_is_from": "the Materials Project"}, {"formula": "MgPt3", "space_group": "Pm-3m", "share_of_atoms": 0.25, "formation_energy_eV_per_atom": -0.625, "structure_is_from": "the Materials Project"}], "energy_above_that_mixture_meV_per_atom": 43}, "structure": {"cell": {"a": 4.011, "c": 8.12}, "sites": [["Mg", "1a", 0, 0, 0], ["Pt", "1c", 0.5, 0.5, 0], ["Pt", "1d", 0.5, 0.5, 0.5], ["Pt", "4i", 0, 0.5, 0.2347], ["Bi", "1b", 0, 0, 0.5]], "relaxed_in": "r²SCAN", "before_relaxation": {"source": "a calculated one from the Alexandria database", "space_group": "P4/mmm", "cell": {"a": 4.049, "c": 8.17}, "sites": [["Mg", "1a", 0, 0, 0], ["Pt", "1c", 0.5, 0.5, 0], ["Pt", "1d", 0.5, 0.5, 0.5], ["Pt", "4i", 0, 0.5, 0.2344], ["Bi", "1b", 0, 0, 0.5]]}}, "notes_on_the_results": {"notes": ["No lower state came from starting with parallel or opposed spins."]}, "run_times": {"relaxation_and_ground_state": ["The learned potential PET-MAD, first guess at the structure, which DFT may not use (8 atoms): 13 s on 4 vCPUs (AMD EPYC).", "r²SCAN single point, 12 runs: from 7 s (8 atoms, 64 k-points, spin-polarised) to 28 s (16 atoms, 144 k-points, spin-polarised, light settings) on 4 vCPUs (AMD EPYC), summing to 2.7 min.", "r²SCAN relaxation (8 atoms, 294 k-points, 5 steps): 16 s on 4 vCPUs (AMD EPYC).", "r²SCAN single point with band energies (8 atoms, 384 k-points, bands at 160 k-points): 20 s on 4 vCPUs (AMD EPYC).", "r²SCAN single point with density of states (8 atoms, 144 k-points, 1,152-point k-mesh for the density of states): 18 s on 4 vCPUs (AMD EPYC).", "r²SCAN+SOC single point with density of states (8 atoms, 144 k-points, 1,152-point k-mesh for the density of states): 18 s on 16 vCPUs (AMD EPYC).", "Together these used 20 vCPU-minutes."]}}